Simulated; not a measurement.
{"formula": "FeTiO3", "space_group": "R-3", "property": "the elastic constants, and the bulk, shear and Young's moduli", "method": {"name": "small strains, starting from the crystal as relaxed in RPBE", "program": "our DFT code", "run_in": "RPBE", "as_run": ["Our DFT code strained the relaxed crystal, in RPBE."], "in_general": "The cell is strained slightly along each independent direction, its atoms are relaxed, and the elastic constants are read from the stresses, in the ground state's own method and magnetic order. The moduli are Hill's means for a dense polycrystal at 0 K. They say how a perfect crystal gives at first, and nothing of when it yields or breaks. Our DFT code, VASP or ABINIT gives the forces and stresses, and our own scripts fit the constants to them. Outside our DFT code they also relax the atoms, and they correct VASP's stress for its cutoff.", "caveats": ["The ground state's runs didn't search the filling of the open d or f shell, so a state of lower energy, perhaps with a gap, may have been missed."]}, "notes": ["Our DFT code strained the relaxed crystal, in RPBE."], "structure": {"cell": {"a": 5.122, "c": 14.374}, "sites": [["Fe", "6c", 0, 0, 0.1494], ["Ti", "6c", 0, 0, 0.3538], ["O", "18f", 0.0143, 0.366, 0.9213]], "relaxed_in": "RPBE", "starting_structure": "a measured one from the Crystallography Open Database"}, "values": {"bulk_modulus_in_GPa": 151, "shear_modulus_in_GPa": 56, "Young's_modulus_in_GPa": 149}, "notes_on_the_results": {"notes": ["Elastic constants in GPa (atoms relaxed under strains of about 2%, x along a and y in the plane of a and b, averaged over magnetic domains): C₁₁ = 269, C₁₂ = 136, C₁₃ = 91.6, C₃₃ = 207, C₄₄ = 40.8, C₁₄ = 1.9, C₁₅ = 1.1.", "A polycrystal, by Hill's mean: bulk modulus 151 GPa, shear modulus 55.9 GPa, Young's modulus 149 GPa, Poisson's ratio 0.34."]}, "run_times": {"this_calculation": ["Our DFT code, RPBE relaxation in a fixed cell for the elastic constants, 13 runs (20 atoms, 540 k-points, spin-polarised): from 2.8 min (3 steps) to 18 min (7 steps) on 16 vCPUs, summing to 1.7 h."]}}